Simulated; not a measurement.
{"formula": "CeV2O6(IO3)", "space_group": "Pbcm", "property": "effective masses", "method": {"name": "r²SCAN without spin–orbit coupling or phonons, as the bare bands' conductivity masses, averaged over each edge's carriers at 300 K", "program": "The DFT code and BoltzTraP2 26.3.1"}, "notes": ["A carrier's mass is the harmonic mean over directions.", "The distance to the next band is the least at one k-point, among the states within 0.1 eV of the edge.", "The masses are averaged over magnetic domains.", "A density-of-states mass is that of one band with both spins which would hold as many carriers.", "Spin–orbit coupling on its heavy atoms can change the masses markedly.", "The moments are held in their order, which a real crystal may have lost at 300 K. Another order, even of nearly the same energy, can halve or double a heavy mass.", "Values are capped at 50 mₑ. A heavier mass is only rough, and the interpolation's noise can make it far too light.", "The remaining notes are on the crystal's structure and ground state.", "r²SCAN leaves the 4f electron of trivalent Ce at the Fermi level, which can make an insulator a metal. A partly filled 4f shell has several states in r²SCAN, and a calculation can end in one that is up to 0.1 eV per atom above the lowest.", "Beside the open 4f shell of trivalent Ce, Eu or Yb, the gap in r²SCAN usually opens at the 4f levels, and was 4 to 8 times too narrow in our tests on five oxides.", "r²SCAN can choose the wrong magnetic order, or give one to a crystal that really has none."], "caution": "Some of these results are doubtful; see the notes after them.", "structure": {"cell": {"a": 7.04, "b": 14.449, "c": 7.247}, "sites": [["Ce", "4d", 0.153, 0.0483, 0.25], ["V", "4c", 0.4703, 0.25, 0], ["V", "4d", 0.1774, 0.7711, 0.25], ["I", "4d", 0.2953, 0.4423, 0.25], ["O", "4c", 0.7444, 0.25, 0], ["O", "4d", 0.0079, 0.6928, 0.25], ["O", "4d", 0.0801, 0.8749, 0.25], ["O", "4d", 0.4631, 0.7782, 0.25], ["O", "4d", 0.4749, 0.9957, 0.25], ["O", "8e", 0.1752, 0.51, 0.0707], ["O", "8e", 0.337, 0.1576, 0.0439]], "relaxed_in": "r²SCAN", "starting_structure": "a measured one from the Crystallography Open Database"}, "values": {"electron_mass_mₑ": 22, "electron_masses_by_direction_mₑ": {"along c": 8.1, "along b": "over 50", "along a": "over 50"}, "electron_density_of_states_mass_mₑ": 15, "effective_density_of_conduction_states_at_300_K_per_cm3": 1.4e+21, "distance_to_the_next_conduction_band_of_its_spin_eV": 0.0, "distance_to_the_conduction_bottom_of_the_other_spin_eV": 0.01, "hole_mass_mₑ": "over 50", "hole_masses_by_direction_mₑ": {"along b": "over 50", "along c": "over 50", "along a": "over 50"}, "hole_density_of_states_mass_mₑ": 24, "effective_density_of_valence_states_at_300_K_per_cm3": 2.9e+21, "distance_to_the_next_valence_band_of_its_spin_eV": 0.0, "distance_to_the_valence_top_of_the_other_spin_eV": 0.01}, "ground_state": {"method": "r²SCAN", "program": "dft", "energy_above_hull_meV_per_atom": 22, "magnetic_order": "ferrimagnetic", "kind_of_order_is_decided_in_this_method": false}, "notes_on_the_results": {"notes": ["Electrons: 8.14 mₑ along c, 120 along b and 170 along a, with a harmonic mean of 21.8. Their density-of-states mass, that of one band with both spins which would hold as many carriers as all their valleys do, is 14.5 mₑ. At the edge's own wavevector, the next band of its spin lies 0.01 eV higher. Among the states within 0.1 eV of the edge, that vertical distance falls to zero. The other spin's edge lies about 0.01 eV higher.", "Holes: 630 mₑ along b, 750 along c and 1900 along a, with a harmonic mean of 860. Their density-of-states mass, that of one band with both spins which would hold as many carriers as all their valleys do, is 23.6 mₑ. Two bands of one spin meet at the edge, to within 5 meV. The other spin's edge lies about 0.01 eV lower.", "The gap of these bands, 0.19 eV, is well under HSE06's, 1.76, so their edges may be other states than the real ones, or have other shapes.", "The conduction band may be cerium's 4f, which r²SCAN misplaces.", "The magnetic cell is twice as large as the crystal's primitive cell. That folds the bands, so the next band can be the same one, brought from another wavevector.", "The interpolation failed our checks on a uniform k-mesh of 32 points, so these masses are from one of 96, with any finer points near the band edges.", "The remaining notes are on the crystal's structure and ground state.", "The magnetic order is undecided, since the states that were compared may fill their orbitals differently. Its opposed Ce moments are equal, as in an antiferromagnet, and it counts as ferrimagnetic only because the cell that was calculated lacks the symmetry that relates their sites in the structure that is given.", "In its magnetic order, a distortion shifts atoms by up to 0.02 Å, which is averaged out in the structure that is given.", "The ground state's band edges weren't searched for again with spin–orbit coupling, so its gap with that may be too wide."], "on_the_method": {"known_error": "We have no test on magnets or on bands as narrow as its electrons' and holes', whose masses depend strongly on the functional, and whose real carriers often hop as small polarons."}}, "run_times": {"this_property": ["r²SCAN single point with band energies, 24 runs (104 atoms, 30 k-points, spin-polarised): from 3.2 min (bands at 14 k-points) to 38 min (bands at 160 k-points) on 16 vCPUs, summing to 6.5 h.", "BoltzTraP2, band interpolation and Boltzmann transport (104 atoms, 39 bands, 397 irreducible k-points): 10 s on 4 vCPUs (AMD EPYC).", "BoltzTraP2, band interpolation and Boltzmann transport (104 atoms, 39 bands, 1,627 irreducible k-points): 41 s on 32 vCPUs (AMD EPYC).", "Together these used 104 vCPU-hours."]}}